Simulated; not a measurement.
{"formula": "SnNb(PO4)3", "space_group": "R3c", "property": "Mössbauer parameters", "of": {"nucleus": "119Sn"}, "method": {"name": "r²SCAN", "program": "dft", "known_error": "In our tests its isomer shifts missed 27 measured ones by 0.12 mm/s on average, and its splittings were typically a quarter off, and too large for tin(II)."}, "notes": ["The parameters are for atoms at rest. Velocities are for the γ ray of 23.87 keV. The splitting has the sign of eQVzz, for the excited level's tabulated quadrupole moment Q of −132 mb (Stone, IAEA, INDC(NDS)-0833, 2021).", "The isomer shift is against CaSnO₃ or SnO₂, from the density at the nucleus by a straight line that is fitted to the measured shifts of 27 sites. How well it ranks similar crystals hasn't been tested.", "Spin–orbit coupling is left out, which can move the gradients at and beside Sn. In our tests it moved some heavy elements' by next to nothing, and Bi's in Bi₂Se₃ by over half.", "The remaining notes are on the crystal's structure and ground state.", "In a wide-gap oxide of Ti, V, Nb, Ta, Mo or W, the gap in r²SCAN is typically 0 to 15% below the measured edge of absorption, by our tests."], "values": {"sites": {"Sn": {"isomer_shift_mm_per_s": -0.46, "quadrupole_splitting_mm_per_s": -0.09, "Vzz_1e21_V_per_m2": 1.05, "asymmetry": 0, "Vzz_axis": "along c"}}}, "structure": {"cell": {"a": 8.679, "c": 22.461}, "sites": [["Sn", "6a", 0, 0, -0.0006], ["Nb", "6a", 0, 0, 0.2125], ["P", "18b", 0.0028, 0.2862, 0.1044], ["O", "18b", 0.0368, 0.2013, 0.7609], ["O", "18b", 0.0392, 0.209, 0.0493], ["O", "18b", 0.1575, 0.4716, 0.1132], ["O", "18b", 0.1666, 0.4689, 0.8259]], "relaxed_in": "r²SCAN", "starting_structure": "a calculated one from the Materials Project"}, "ground_state": {"method": "r²SCAN", "program": "dft", "energy_above_hull_meV_per_atom": 0, "magnetic_order": "none"}, "notes_on_the_results": {"notes": ["By Löwdin's projections, Sn's valence shell holds 0.71 s and 1.36 p electrons, of which the p orbital along the axis of Vzz holds 0.45 electrons, and the two across it 0.46 each on average. These counts move charge from anions to cations, so they compare only between sites with like neighbours, and to about 0.03 electron. In our tests an imbalance of under 0.2 electron followed the gradient poorly. In a few test crystals an s electron was worth about +3.6 mm/s of shift, and a p electron −0.4."]}, "run_times": {"this_property": ["r²SCAN single point with electric field gradients (34 atoms, 108 k-points): 12 s on 16 vCPUs (AMD EPYC).", "r²SCAN single point (34 atoms, 108 k-points): 21 s on 16 vCPUs (AMD EPYC).", "Together these used 8.8 vCPU-minutes."]}}